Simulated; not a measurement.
{"formula": "Li3U2HfS6", "space_group": "C2/m", "property": "magnetic ground state among collinear orders", "method": {"name": "r²SCAN", "program": "dft", "known_error": "On compounds of Ce, Yb and the actinides in our tests, it told rightly whether a magnet has a net moment or is an antiferromagnet in 29 of 41, and gave moments to 30 of 43 that have no magnetic order. Its competing phases and elements may have used any of our builds. Put on one zero, their energies agreed within 0.13 meV per atom in nine of ten, but about one magnetic run in fifty ended in another state."}, "notes": ["The moments are spins alone, and a site's is that within a sphere whose radius is about 0.4 of its atom's shortest bond.", "The values with spin–orbit coupling rest on a further run, with no atom moved and the spins started along c. All the others leave it out. A small change in an actinide's spin doesn't show that the coupling matters little.", "A partly filled 5f shell has several states in r²SCAN, and a calculation can end in one that is up to 0.1 eV per atom above the lowest, with another gap and another ranking of the magnetic orders. In our tests, r²SCAN's volumes for metals with moments on uranium ran from 4% too small to 7% too large.", "The moments on uranium are the spins alone, without the orbital moment, which opposes the spin and is usually as large or larger. The real moments on uranium, and their order, may be quite different, and in many such metals they vanish.", "DFT can miss strong correlation in the 5f bands of uranium, so the real states at the Fermi level may be quite different.", "r²SCAN can give a metal moments that are too large, or that the real one lacks, and can choose the wrong order."], "caution": "Some of these results are doubtful; see the notes after them.", "structure": {"cell": {"a": 6.632, "b": 11.514, "c": 6.606, "beta": 109.31}, "sites": [["Li", "2a", 0, 0, 0], ["Li", "4g", 0, 0.3437, 0], ["U", "4h", 0, 0.1682, 0.5], ["Hf", "2d", 0, 0.5, 0.5], ["S", "4i", 0.2686, 0, 0.7492], ["S", "8j", 0.2406, 0.3447, 0.7556]], "relaxed_in": "r²SCAN", "starting_structure": "a calculated one from the Alexandria database"}, "values": {"magnetic_order": "antiferromagnetic", "kind_of_order_is_decided_in_this_method": true, "net_moment_μB_per_formula_unit": 0.0, "site_moments_μB": {"U": [2.39, -2.39]}, "with_spin_orbit": {"sizes_of_spin_moments_μB": {"U": 2.23}}, "without_it_on_the_same_k_points": {"sizes_of_spin_moments_μB": {"U": 2.39}}, "list_of_orders": [{"order": "the ground state's order (spins opposed in half of the U–U pairs at 3.81 Å, none at 3.87 Å and half at 6.63 Å)", "energy_meV_per_magnetic_atom": -13.8}, {"order": "spins opposed in half of the U–U pairs at 3.81 Å, none at 3.87 Å and 7/10 at 6.63 Å", "energy_meV_per_magnetic_atom": -12.4}, {"order": "spins opposed in none of the U–U pairs at 3.81 Å, all at 3.87 Å and 4/5 at 6.63 Å", "energy_meV_per_magnetic_atom": -11.7}, {"order": "spins opposed in none of the U–U pairs at 3.81 Å, all at 3.87 Å and 2/5 at 6.63 Å", "energy_meV_per_magnetic_atom": -11.4}, {"order": "parallel spins", "energy_meV_per_magnetic_atom": 0}, {"order": "spins opposed in all of the U–U pairs at 3.81 Å, all at 3.87 Å and 1/5 at 6.63 Å", "energy_meV_per_magnetic_atom": 9.7}]}, "ground_state": {"method": "r²SCAN", "program": "dft", "energy_above_hull_meV_per_atom": 57}, "notes_on_the_results": {"notes": ["By their coarse meshes of k-points, the list's energies can be several meV off.", "Spins are opposed in half of the U–U pairs at 3.81 Å and in none at 3.87 Å. The spins form (110) layers 1.9 to 3.6 Å apart, two up and two down.", "This is the lowest state found from 13 collinear starts. The list's distances and energies, per U, are from rougher runs with fewer k-points, on the structure to which parallel spins first relaxed. With the two compared states relaxed and with the full k-points, this state lies 7.7 meV per U below parallel spins. The list leaves out further states, from +19.6 up.", "Parallel spins gain 10.3 meV per U by a distortion that changes the crystal's symmetry, to which an opposed order led, and the comparison allows for that. Much of that gain may come from another filling of the f orbitals, and not from the atoms' moves.", "In its magnetic order, a distortion strains the crystal by up to 0.4% and shifts atoms by up to 0.02 Å, which is averaged out in the structure that is given."]}}